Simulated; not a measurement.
{"formula": "Y2ScAl2", "space_group": "Immm", "property": "magnetic ground state among collinear orders", "method": {"name": "r²SCAN", "program": "dft", "known_error": "On metals with no moment on V to Ni or in an f shell in our tests, it told rightly whether a magnet has a net moment or is an antiferromagnet in 4 of 7, gave moments to 7 of 18 that have no magnetic order, and made weak magnets' moments several times too large. Its competing phases and elements may have used any of our builds. Put on one zero, their energies agreed within 0.13 meV per atom in nine of ten, but about one magnetic run in fifty ended in another state."}, "notes": ["The moments are spins alone, and a site's is that within a sphere whose radius is about 0.4 of its atom's shortest bond.", "The polarisation is averaged over about 0.1 eV.", "r²SCAN can give a metal moments that are too large, or that the real one lacks, and can choose the wrong order."], "caution": "Some of these results are doubtful; see the notes after them.", "values": {"magnetic_order": "ferromagnetic", "kind_of_order_is_decided_in_this_method": true, "net_moment_μB_per_formula_unit": 1.04, "magnetisation_T": 0.096, "site_moments_μB": {"Y": 0.16, "Sc": 0.16, "Al": -0.05}, "spin_polarisation_at_fermi_level_percent": 56, "list_of_orders": [{"order": "parallel spins", "energy_meV_per_magnetic_atom": 0}, {"order": "spins opposed in none of the Sc–Sc pairs at 4.49 Å and all at 5.91 Å (no moment on Y)", "energy_meV_per_magnetic_atom": 13.9}, {"order": "spins opposed in all of the Sc–Sc pairs at 4.49 Å and half at 5.91 Å (0.1 μB on Y)", "energy_meV_per_magnetic_atom": 15.4}, {"order": "spins opposed in all of the Sc–Sc pairs at 4.49 Å and half at 5.91 Å (no moment on Y)", "energy_meV_per_magnetic_atom": 21}]}, "structure": {"cell": {"a": 4.489, "b": 6.317, "c": 8.937}, "sites": [["Y", "4i", 0, 0, 0.3012], ["Sc", "2b", 0, 0.5, 0.5], ["Al", "4g", 0, 0.2873, 0]], "relaxed_in": "r²SCAN", "starting_structure": "a calculated one from the Alexandria database"}, "ground_state": {"method": "r²SCAN", "program": "dft", "energy_above_hull_meV_per_atom": 31}, "notes_on_the_results": {"notes": ["By their coarse meshes of k-points, the list's energies can be several meV off.", "Another structure of this formula, one from Alexandria in space group P4/mbm, lies 6 meV per atom below the crystal.", "This is the lowest state found from 13 collinear starts. The list's distances and energies, per Y or Sc atom, are from rougher runs with fewer k-points, on the structure relaxed from parallel spins. With the two compared states relaxed and with the full k-points, the best other state lies 13.6 meV per Y or Sc atom higher. The list leaves out further states, from +24 up."]}}